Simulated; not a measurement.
{"formula": "La2Ir3Ge", "space_group": "R-3m", "property": "plasma frequency and Fermi velocity", "method": {"name": "r²SCAN", "program": "The DFT code and BoltzTraP2 26.3.1", "known_error": "In our tests on 28 metals, its plasma frequencies missed the measured ones by 13% in the median and were mostly too high, most of all in the magnets Fe and FeSn, at 1.7 and 2.6 times the measured."}, "notes": ["BoltzTraP2 interpolated the bands from 518 irreducible k-points. The sums over the Fermi surface are at 300 K, without spin–orbit coupling. The plasma frequency is Drude's, unscreened. All electrons are taken to have one mean free path λ, which isn't calculated. Correlations that make electrons heavier are left out."], "structure": {"cell": {"a": 5.693, "c": 12.267}, "sites": [["La", "6c", 0, 0, 0.3739], ["Ir", "9d", 0.5, 0, 0.5], ["Ge", "3a", 0, 0, 0]], "relaxed_in": "r²SCAN", "starting_structure": "a calculated one from the Alexandria database"}, "values": {"plasma_frequency_eV": 4.43, "rms_fermi_velocity_1e5_m_per_s": 5.01, "resistivity_times_mean_free_path_1e-16_ohm_m2": 13.3, "lowest_plasma_frequency_eV": 3.94, "highest_plasma_frequency_eV": 5.27, "resistivity_times_mean_free_path_along_best_axis_1e-16_ohm_m2": 10.0, "resistivity_times_mean_free_path_along_worst_axis_1e-16_ohm_m2": 16.0}, "ground_state": {"method": "r²SCAN", "program": "dft", "energy_above_hull_meV_per_atom": 67, "magnetic_order": "none"}, "notes_on_the_results": {"notes": ["The plasma frequency is 3.94 eV in the ab plane and 5.27 along c, with a root mean square of 4.43. On their own k-mesh, these sums have 0.57 states per eV and atom at the Fermi level.", "The resistivity times λ is 16.0 × 10⁻¹⁶ Ω m² in the ab plane and 10.0 along c, with a harmonic mean of 13.3."]}, "run_times": {"this_property": ["r²SCAN single point with band energies, 2 runs (6 atoms, 500 k-points): 12 s (bands at 77 k-points) and 24 s (bands at 231 k-points) on 4 vCPUs (AMD EPYC).", "r²SCAN single point with band energies, 3 runs (6 atoms, 500 k-points): from 10 s (bands at 518 k-points) to 13 s (bands at 320 k-points) on 16 vCPUs (AMD EPYC), summing to 35 s.", "BoltzTraP2, band interpolation and Boltzmann transport, 3 runs (6 atoms, 5 bands): from 6 s (77 irreducible k-points) to 7 s (518 irreducible k-points) on 4 vCPUs (AMD EPYC), summing to 19 s.", "Together these used 13 vCPU-minutes."]}}